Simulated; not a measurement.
{"formula": "CaSn3O(PO4)3", "space_group": "P2_1/m", "property": "orbital make-up of the electronic states", "method": {"name": "r²SCAN, with Löwdin's projections of the states", "program": "our DFT code", "known_error": "In our tests on 61 crystals, our DFT code and VASP agreed within 0.05 eV on a centre and 1 point on a share nine times in ten, but another choice of orbitals often changes a share by 10 to 60% of itself, and typically moves a centre by 0.1 eV, or by 0.3 for an early metal's d and 0.7 for a metal's p."}, "notes": ["Our DFT code projects the states on free atoms' orbitals, made orthogonal by Löwdin's method, and our own script averages over energy, so counts and shares are approximate.", "A shell's centre is the mean energy of the middle 80% of its filled states, over all its element's atoms, and its marks are the means around their 10% and 90% points. Its count includes its share of the bonds, so a formally empty shell has one too.", "Energies are from the Fermi level, and states are counted down to −12 eV, or −17 for Sn 5s. A shell may have gaps between its marks, so its centre is a mean and needn't be a level. Weight in a distant band can pull a mark far out, and the centre too.", "Densities of states are of both spins, and are converged to about 5%, except beside narrow peaks and in dips. Those at the Fermi level are averaged over about 0.1 eV, so beside a steep edge they take in its tail.", "The rest of the states lies in shells that aren't named, such as most elements' outer s, or in no orbital, as between the atoms. Most metals' empty p shells aren't projected on, so their neighbours' counts and shares take in part of that weight.", "The empty d shell of Ca is projected on for the shares, and not for the counts.", "The d shell of Ca is wide enough to take in part of the neighbours' states, so its weight at the Fermi level can be too high.", "These states are calculated without spin–orbit coupling, which would split Sn 5p."], "caution": "Some of these results are doubtful; see the notes after them.", "values": {"filled_shells": {"Sn 5s": {"electrons_per_atom": 1.2, "centre_eV": -6.31, "lower_mark_eV": -11.8, "upper_mark_eV": -0.8}, "Sn 5p": {"electrons_per_atom": 1.0, "centre_eV": -7.0, "lower_mark_eV": -10.0, "upper_mark_eV": -2.7}, "P 3p": {"electrons_per_atom": 1.1, "centre_eV": -7.9, "lower_mark_eV": -9.7, "upper_mark_eV": -5.3}, "O 2p": {"electrons_per_atom": 4.9, "centre_eV": -5.79, "lower_mark_eV": -9.2, "upper_mark_eV": -3.5}}, "states_at_the_fermi_level_per_eV_per_atom": 0.051, "mean_states_per_eV_per_atom_in_ranges_from_the_fermi_level": {"−1.5 to 0 eV": 0.072, "−0.3 to 0 eV": 0.04, "0 to 0.3 eV": 0.057, "0 to 1.5 eV": 0.098}, "shares_at_the_fermi_level_percent": {"Sn 5s": 47, "O 2p": 32, "Sn 5p": 6, "P 3p": 2, "the rest": 13}, "states_at_the_fermi_level_per_eV_per_atom_of_its_element": {"Ca 3d": 0.003, "Sn 5s": 0.16, "Sn 5p": 0.02, "P 3p": 0.005, "O 2p": 0.025}}, "structure": {"cell": {"a": 7.671, "b": 6.722, "c": 11.029, "beta": 99.31}, "sites": [["Ca", "2e", 0.3449, 0.25, 0.7932], ["Sn", "2a", 0, 0, 0], ["Sn", "2e", 0.328, 0.25, 0.2441], ["Sn", "2e", 0.7415, 0.25, 0.4586], ["P", "2e", 0.1885, 0.25, 0.5169], ["P", "2e", 0.6629, 0.25, 0.0908], ["P", "2e", 0.7629, 0.25, 0.7558], ["O", "2e", 0.0086, 0.25, 0.4357], ["O", "2e", 0.1354, 0.25, 0.0967], ["O", "2e", 0.3242, 0.25, 0.423], ["O", "2e", 0.5244, 0.25, 0.9787], ["O", "2e", 0.5771, 0.25, 0.2114], ["O", "2e", 0.8726, 0.25, 0.655], ["O", "2e", 0.8997, 0.25, 0.8805], ["O", "4f", 0.2194, 0.5587, 0.8969], ["O", "4f", 0.2292, 0.0723, 0.604], ["O", "4f", 0.3592, 0.5673, 0.2431]], "relaxed_in": "r²SCAN", "starting_structure": "a calculated one from the Materials Project"}, "ground_state": {"method": "r²SCAN", "program": "our DFT code", "energy_above_hull_meV_per_atom": 132, "magnetic_order": "none"}, "notes_on_the_results": {"notes": ["What a shell has below the lowest energy that is counted, as in the 2s bands of N, O and F, is left out, so its count can be short. That limit may run through a band here, so the marks and centres of Sn 5p may depend on it.", "Within 1.5 eV of the Fermi level the density of states, per eV and atom and averaged over about 0.1 eV, is highest (0.18) at +1.25 eV. It stays above half of that from +0.93 to +1.48 eV. Unaveraged, it is under 0.002, as in a gap or a very light band, from about +0.48 to +0.88 eV.", "The remaining notes are on the crystal's structure and ground state.", "The ground state's Fermi level lies about 2.2 eV above a gap of about 0.5 eV, with 6 electrons between them for every 40 atoms, and about 0.5 eV below a gap of about 0.4 eV, with 2 holes between them for every 40 atoms."]}, "run_times": {"this_property": ["Our DFT code, r²SCAN single point with density of states, 2 runs (40 atoms, 120 k-points, 540-point k-mesh for the density of states): 5.1 to 5.9 min each on 16 vCPUs (Intel Xeon).", "Of these, the runs added for the analysis of the shells (methods run: r²SCAN) used 82 vCPU-minutes.", "Of these, the runs added for the analysis of the Fermi level (methods run: r²SCAN) used 94 vCPU-minutes.", "A calculation may also rest on runs that weren't added for it."]}}